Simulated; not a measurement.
{"formula": "Mn3B7O13Br", "space_group": "F-43c", "property": "electric field gradients and quadrupole couplings", "method": {"name": "r²SCAN+U (U = 1.7 eV on Mn)", "program": "dft", "known_error": "In our tests on 74 crystals, none a known magnet or with a U, 83 quadrupole couplings lay typically 10% from the measured ones, but small ones can be far off, and in four salts with nearly degenerate d orbitals Fe's Mössbauer splittings were mostly 1.6 to 3 times too large."}, "notes": ["The gradients are for atoms at rest. Vzz is the tensor's principal value of largest size. A coupling is the size of eQVzz/h, for the isotope's tabulated quadrupole moment Q (Stone, IAEA, INDC(NDS)-0833, 2021). A site's number counts its element's sites in the structure's order.", "The gradients are those of the magnetic state, whose order, uneven filling of the orbitals or slight distortion can give a site a gradient or an asymmetry that the structure's symmetry forbids. Where it makes a site's atoms differ, the largest is given. An NQR line leaves out the hyperfine field of that order, which would split it.", "The remaining notes are on the crystal's structure and ground state.", "A real form can lie above another if it is made at high pressure or temperature. DFT can also misrank two forms, as r²SCAN puts rutile above anatase, and hcp Co above bcc.", "In our tests on oxides of divalent Mn or Ni, the gap in r²SCAN with a U was mostly too narrow, by up to 1.8 eV.", "r²SCAN+U can choose the wrong magnetic order, or give one to a crystal that really has none."], "caution": "Some of these results are doubtful; see the notes after them.", "structure": {"cell": {"a": 12.272}, "sites": [["Mn", "24c", 0, 0.25, 0.25], ["B", "24d", 0.25, 0, 0], ["B", "32e", 0.0796, 0.0796, 0.0796], ["O", "8a", 0, 0, 0], ["O", "96h", 0.0219, 0.0943, 0.1799], ["Br", "8b", 0.25, 0.25, 0.25]], "relaxed_in": "r²SCAN+U (U = 1.7 eV on Mn)", "starting_structure": "a calculated one from the Materials Project"}, "values": {"sites": {"Mn": {"Vzz_1e21_V_per_m2": 10.7, "asymmetry": 0.0, "isotope": "55Mn", "quadrupole_coupling_size_MHz": 85.7, "highest_NQR_line_MHz": 25.7}, "B1": {"Vzz_1e21_V_per_m2": -0.2, "asymmetry": 0.0, "Vzz_axis": "along ⟨100⟩", "isotope": "11B", "quadrupole_coupling_size_MHz": 0.197, "highest_NQR_line_MHz": 0.099}, "B2": {"Vzz_1e21_V_per_m2": 1.39, "asymmetry": 0.0, "Vzz_axis": "along ⟨111⟩", "isotope": "11B", "quadrupole_coupling_size_MHz": 1.36, "highest_NQR_line_MHz": 0.68}, "O1": {"Vzz_1e21_V_per_m2": 0.0}, "O2": {"Vzz_1e21_V_per_m2": -9.07, "asymmetry": 0.81, "isotope": "17O", "quadrupole_coupling_size_MHz": 5.61, "highest_NQR_line_MHz": 1.53}, "Br": {"Vzz_1e21_V_per_m2": -0.052, "asymmetry": 0.0, "isotope": "79Br", "quadrupole_coupling_size_MHz": 0.386, "highest_NQR_line_MHz": 0.193}}}, "ground_state": {"method": "r²SCAN+U", "program": "dft", "energy_above_hull_meV_per_atom": 8, "magnetic_order": "antiferromagnetic"}, "notes_on_the_results": {"notes": ["By Löwdin's projections, B1's p orbital along the axis of Vzz holds 0.58 electrons, and the two across it 0.59 each on average; B2's p orbital along the axis of Vzz holds 0.56 electrons, and the two across it 0.59 each on average. These counts move charge from anions to cations, so they compare only between sites with like neighbours, and to about 0.03 electron. In our tests an imbalance of under 0.2 electron followed the gradient poorly.", "Where the asymmetry is near 1, Vzz's sign and axis say little.", "The remaining notes are on the crystal's structure and ground state.", "The crystal lies 8 meV per atom above another structure of this formula, one from the Materials Project in space group Pca2_1."]}, "run_times": {"this_property": ["r²SCAN+U single point with electric field gradients (48 atoms, 5×5×5 k-mesh, spin-polarised): 75 s on 16 vCPUs (AMD EPYC).", "r²SCAN+U single point (48 atoms, 5×5×5 k-mesh, spin-polarised): 94 s on 16 vCPUs (AMD EPYC).", "Together these used 45 vCPU-minutes."]}}